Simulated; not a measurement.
{"formula": "NbCrGaC", "space_group": "P-6m2", "property": "plasma frequency and Fermi velocity", "method": {"name": "r²SCAN", "program": "The DFT code and BoltzTraP2 26.3.1", "known_error": "In our tests on 28 metals, its plasma frequencies missed the measured ones by 13% in the median and were mostly too high, most of all in the magnets Fe and FeSn, at 1.7 and 2.6 times the measured."}, "notes": ["BoltzTraP2 interpolated the bands from 528 irreducible k-points. The sums over the Fermi surface are at 300 K, without spin–orbit coupling. The plasma frequency is Drude's, unscreened. All electrons are taken to have one mean free path λ, which isn't calculated. Correlations that make electrons heavier are left out.", "These are the figures of the magnetic order that is given, and can change much with that order.", "The remaining notes are on the crystal's structure and ground state.", "r²SCAN puts the magnetic metals Cr, Fe and Co too low in energy beside many of their compounds, so one that has been made can seem unstable, most of all where that element is among its competing phases.", "r²SCAN can give a metal moments that are too large, or that the real one lacks, and can choose the wrong order."], "structure": {"cell": {"a": 3.033, "c": 13.179}, "sites": [["Nb", "2g", 0, 0, 0.3317], ["Cr", "2h", "1/3", "2/3", 0.1571], ["Ga", "1a", 0, 0, 0], ["Ga", "1d", "1/3", "2/3", 0.5], ["C", "2i", "2/3", "1/3", 0.2295]], "relaxed_in": "r²SCAN", "starting_structure": "a calculated one from the Open Quantum Materials Database"}, "values": {"plasma_frequency_eV": 2.95, "rms_fermi_velocity_1e5_m_per_s": 3.31, "resistivity_times_mean_free_path_1e-16_ohm_m2": 22.7, "lowest_plasma_frequency_eV": 0.39, "highest_plasma_frequency_eV": 3.6, "resistivity_times_mean_free_path_along_best_axis_1e-16_ohm_m2": 15.3, "resistivity_times_mean_free_path_along_worst_axis_1e-16_ohm_m2": 894}, "ground_state": {"method": "r²SCAN", "program": "dft", "energy_above_hull_meV_per_atom": 59, "magnetic_order": "antiferromagnetic"}, "notes_on_the_results": {"notes": ["The plasma frequency is 3.60 eV in the ab plane and 0.39 along c, with a root mean square of 2.95. On their own k-mesh, these sums have 0.40 states per eV and atom at the Fermi level.", "The resistivity times λ is 15.3 × 10⁻¹⁶ Ω m² in the ab plane and 894 along c, with a harmonic mean of 22.7."]}, "run_times": {"this_property": ["r²SCAN single point with band energies, 7 runs (16 atoms, 512 k-points, spin-polarised): from 38 s (bands at 54 k-points) to 2.5 min (bands at 528 k-points) on 16 vCPUs, summing to 10 min.", "BoltzTraP2, band interpolation and Boltzmann transport, 4 runs (16 atoms, 18 bands): from 4 s (54 irreducible k-points) to 11 s (528 irreducible k-points) on 4 vCPUs (AMD EPYC), summing to 30 s.", "Together these used 2.8 vCPU-hours."]}}